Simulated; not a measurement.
{"material": "amorphous La₆₀Ti₂₅Zr₁₀Ta₅ oxide", "nominal_atomic_percent": {"La": 22.02, "O": 63.3, "Ta": 1.83, "Ti": 9.17, "Zr": 3.67}, "how_its_cells_were_made": "The learned potential PET-MAD-S 1.6 cooled 6 melts of about 100 atoms (starting temperature 3500 to 4100 K) at 76 to 90 K/ps, with its pressure corrected to DFT's, to 45% of their starting temperature, and then to 300 K in a few ps. VASP, in r²SCAN+rVV10 without spin, then relaxed each glass's atoms and volume at 0 K. Springs kept the hot anions from pairing. So fast a quench leaves more disorder than a real glass has, and the composition may really crystallise or unmix.", "cells": 6, "density": {"method": "The volume that VASP's r²SCAN+rVV10 gave after the learned potential's quench.", "known_error": "It was 4% from the measured density (root mean square) in 45 oxide glasses and dense films.", "g_per_cm3": 5.8}, "thermal_conductivity": {"method": "Calculated by the harmonic theory of Allen and Feldman, in r²SCAN+rVV10 without spin, by our plane-wave PAW DFT code. That relaxed each cell's atoms again at its volume, to 0.003 eV/Å, and found its force constants by perturbation theory, at 500 eV and Γ. They were interpolated to 4×4×4 wavevectors, with the long-ranged forces of the Born charges. A mode's diffusivity sums its couplings to the others by the heat flux, and we gave that sum's delta function a Gaussian's standard deviation of 0.92 to 0.97 meV, which is four spacings of the lower half of the modes. The modes have Bose–Einstein statistics, and the structure is frozen at every temperature. Anharmonicity, the long free paths of sound waves, any electrons' heat and a film's interfaces are left out.", "known_error": "It usually reads low, and it failed its check on films. For about 55 bulk oxide glasses at room temperature, it gave a median 0.8 of the measured value, and 0.65 to 1.1 for eight in ten. About a quarter of those were measured as diffusivities, which we multiplied by our own heat capacities. For 19 oxide and nitride films the median was 0.8 too, but that range was 0.5 to 1.6, and it predicted the changes between one laboratory's films no better than assuming none. In–Zn and In–Ga–Zn oxides read 0.45 to 0.75, and no oxide of Hf or Zr could be checked. Other temperatures are nearly unchecked, and the cold values can be much lower still, as Si₃N₄'s was at 100 K.", "numerical_tests": "In tests on three to fourteen oxide cells each, other k-points, a higher cutoff or HSE06 moved the value at 300 K by under 2%. Twice the atoms moved Al₂O₃'s by 2%, and SiO₂'s by −1 ± 8%. VASP's force constants, with our own sum, agreed within 3% in two cells.", "cautions": ["Some of these results are doubtful; see the notes after them."], "at_300_k_w_per_m_k": 0.751, "its_standard_error_over_the_cells": 0.007, "by_cell_at_300_k_w_per_m_k": {"1": 0.742, "2": 0.781, "3": 0.747, "4": 0.732, "5": 0.744, "6": 0.759}, "thermal_diffusivity_at_300_k_mm2_per_s": 0.337, "by_temperature_w_per_m_k": {"100 K": 0.399, "150 K": 0.537, "200 K": 0.635, "250 K": 0.703, "300 K": 0.751, "400 K": 0.809, "500 K": 0.841, "600 K": 0.86}, "notes_on_the_results": {"cautions": ["In cells 2, 3 and 6, some interpolated modes away from Γ are imaginary, and are left out."]}}, "minimum_thermal_conductivity": {"method": "Cahill and Pohl's formula, for comparison, with the speeds of sound from Voigt's averages of VASP's r²SCAN+rVV10 elastic constants. For those a learned potential proposed how the ions follow a strain.", "known_error": "For about 75 oxides and nitrides, the value at 300 K was a median 1.0 times the measured one, and 0.7 to 1.6 for eight in ten. Such cells' Young's moduli average about a fifth under the measured ones, so the speeds are probably a tenth low.", "longitudinal_and_transverse_speeds_km_per_s": [4.74, 2.36], "at_300_k_w_per_m_k": 0.8, "at_high_temperature_w_per_m_k": 0.87}, "thermodynamics": {"method": "Our harmonic sums over the same r²SCAN+rVV10 modes of our DFT code, at constant volume.", "known_error": "They weren't checked against measurements. They leave out anharmonicity, expansion, the glass transition and the configurational entropy.", "heat_capacity_j_per_g_k": {"100 K": 0.179, "150 K": 0.258, "200 K": 0.316, "250 K": 0.356, "300 K": 0.384, "400 K": 0.42, "500 K": 0.439, "600 K": 0.451}, "vibrational_entropy_at_300_k_j_per_k_and_mole_of_atoms": 22.9, "zero_point_energy_mev_per_atom": 59.6}, "vibrations": {"method": "Our sums over the same harmonic r²SCAN+rVV10 modes and Allen–Feldman diffusivities of our DFT code, with the cells pooled. A participation ratio is 1 where all atoms share a mode's energy equally.", "known_error": "They weren't checked against measurements. In four cells of various glasses, VASP's wavenumbers agreed within about 5 cm⁻¹ (root mean square). So small a cell describes the lowest band poorly, and overstates a localised mode's participation ratio.", "columns": ["per cent of the modes", "their mean diffusivity in mm²/s", "per cent of the conductivity at 300 K", "their mean participation ratio at Γ", "per cent of the infrared intensity at Γ, by the Born charges of every cell"], "by_wavenumber_per_cm": {"0 to 50": [2.6, 0.769, 7.5, 0.17, 0.3], "50 to 100": [9.7, 0.471, 16.7, 0.23, 1.1], "100 to 150": [11.2, 0.378, 15.3, 0.29, 3.7], "150 to 200": [10.3, 0.305, 11.0, 0.4, 7.9], "200 to 250": [9.7, 0.255, 8.3, 0.43, 9.4], "250 to 300": [9.0, 0.268, 7.8, 0.39, 10.3], "300 to 350": [8.5, 0.288, 7.5, 0.37, 12.6], "350 to 400": [8.0, 0.304, 6.9, 0.36, 11.4], "400 to 450": [6.6, 0.287, 5.1, 0.33, 6.8], "450 to 500": [5.2, 0.316, 4.0, 0.28, 6.7], "500 to 550": [4.4, 0.309, 3.0, 0.26, 7.5], "550 to 600": [3.4, 0.345, 2.4, 0.24, 6.4], "600 to 650": [2.9, 0.306, 1.6, 0.21, 5.2], "650 to 700": [2.6, 0.301, 1.3, 0.2, 4.9], "700 to 750": [2.6, 0.244, 0.9, 0.18, 2.8], "750 to 800": [2.5, 0.171, 0.6, 0.1, 2.0], "800 to 850": [0.8, 0.053, 0.1, 0.05, 0.7], "850 to 900": [0.1, 0.008, 0.0, 0.04, 0.1]}}, "dielectric_response": {"method": "Perturbation theory in r²SCAN+rVV10 by our DFT code, on a shifted 2×2×2 mesh, with the ions' part from the harmonic modes at Γ. One soft mode can dominate that part in a cell, so these are medians over every cell.", "known_error": "These weren't themselves checked against measurements. In 356 oxide cells both constants were a median 2% above those of a method in VASP, whose static constant erred by about 25% against measured oxides. That one was 1.6 to 1.8 times too high for five of nine films with much La or Zr, and only 0.4 to 0.6 of the four highest measured constants, those of Nb₂O₅, SrTa₂O₆, LaLuO₃ and a bismuth borate.", "electronic_dielectric_constant": 4.38, "static_dielectric_constant": 24.1, "mean_born_charges_e": {"La": 4.22, "O": -2.54, "Ta": 5.79, "Ti": 4.24, "Zr": 4.99}}, "run_times": ["r²SCAN+rVV10 relaxation, perturbation theory with a field and Allen–Feldman sums in our DFT code, 6 runs (98 to 103 atoms): 579 to 841 s each on 16 vCPUs (AMD EPYC, Intel Xeon)."]}